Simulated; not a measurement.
{"formula": "Sc4AuSnN2", "space_group": "P-6m2", "property": "relaxed structure and formation energy", "method": {"name": "r²SCAN", "program": "dft", "known_error": "On compounds other than oxides and halides in our tests, it missed measured formation enthalpies by 0.06 eV per atom and volumes by 1.6% on average. Its competing phases and elements may have used any of our builds. Put on one zero, their energies agreed within 0.13 meV per atom in nine of ten, but about one magnetic run in fifty ended in another state."}, "notes": ["A learned potential took the relaxation's first steps, and DFT finished it. No distortion of lower symmetry was looked for, except any that an order of spins or orbitals brings, so the crystal may be unstable against one.", "The values with spin–orbit coupling rest on a further run, with no atom moved. All the others leave it out.", "The hull is built from a list of measured and predicted phases of these elements, in the same method. Most of those were relaxed by a learned potential and then loosely by DFT, which in a few left the potential's cell as it was.", "In our tests the cohesive energies of 22 transition metals missed by 0.4 eV per atom on average, and a compound carries its elements' errors in proportion.", "The states at the Fermi level are averaged over about 0.1 eV.", "A label such as Sc1 counts that element's sites, in the structure's order.", "Our list of phases has no other structure of this formula, so none was compared."], "values": {"formation_energy_eV_per_atom": -1.374, "energy_above_hull_meV_per_atom": 123, "cohesive_energy_eV_per_atom": 5.42, "band_gap_eV": 0.0, "states_at_fermi_level_per_eV_per_atom": 0.36, "unenhanced_sommerfeld_coefficient_mJ_per_K2_per_mol_of_atoms": 0.85, "density_g_per_cm3": 6.63, "volume_Å3_per_atom": 16.38, "magnetic_order": "none", "formation_energy_with_spin_orbit_eV_per_atom": -1.38, "band_gap_with_spin_orbit_eV": 0.0, "states_at_fermi_level_with_spin_orbit_per_eV_per_atom": 0.35, "dimensions_of_bonding": 3, "is_polar": false, "nearest_neighbours_Å": {"Sc–N": 2.2, "Sc–Au": 2.88, "Sc–Sn": 3.09}, "neighbours": {"Sc1": "3 N at 2.20 Å, 9 Sc (3 at 3.08 and 6 at 3.28 Å) and 3 Sn at 3.09 Å", "Sc2": "3 N at 2.30 Å, 3 Au at 2.88 Å and 9 Sc (3 at 3.08 and 6 at 3.28 Å)", "Au": "6 Sc at 2.88 Å and 6 Au at 3.28 Å [anticuboctahedron]", "Sn": "6 Sc at 3.09 Å and 6 Sn at 3.28 Å [anticuboctahedron]", "N": "6 Sc (3 at 2.20 and 3 at 2.30 Å) [NSc₆ octahedron, angles 86 to 96°]"}, "lowest_mixture_of_other_formulas": [{"formula": "ScN", "space_group": "Fm-3m", "share_of_atoms": 0.5, "formation_energy_eV_per_atom": -2.18, "structure_is_from": "the Materials Project"}, {"formula": "Sc5Sn3", "space_group": "P6_3/mcm", "share_of_atoms": 0.2, "formation_energy_eV_per_atom": -0.753, "structure_is_from": "the Materials Project"}, {"formula": "ScAuSn", "space_group": "F-43m", "share_of_atoms": 0.15, "formation_energy_eV_per_atom": -0.852, "structure_is_from": "the Materials Project"}, {"formula": "ScAu", "space_group": "Cmcm", "share_of_atoms": 0.15, "formation_energy_eV_per_atom": -0.86, "structure_is_by_analogy": true}], "energy_above_that_mixture_meV_per_atom": 123}, "structure": {"cell": {"a": 3.276, "c": 14.092}, "sites": [["Sc", "2g", 0, 0, 0.327], ["Sc", "2h", "1/3", "2/3", 0.1541], ["Au", "1a", 0, 0, 0], ["Sn", "1d", "1/3", "2/3", 0.5], ["N", "2i", "2/3", "1/3", 0.2471]], "relaxed_in": "r²SCAN", "before_relaxation": {"source": "a calculated one from the Open Quantum Materials Database", "space_group": "P-6m2", "cell": {"a": 3.27, "c": 14.188}, "sites": [["Sc", "2g", 0, 0, 0.3279], ["Sc", "2h", "1/3", "2/3", 0.1562], ["Au", "1a", 0, 0, 0], ["Sn", "1d", "1/3", "2/3", 0.5], ["N", "2i", "2/3", "1/3", 0.247]]}}, "notes_on_the_results": {"notes": ["Through its 3 N, each Sc shares edges with 3 Sc, and corners with 9 Sc (Sc–N–Sc 91 to 176°). That count leaves out Au and Sn.", "The formation energy is relative to hcp Sc (ferromagnetic in r²SCAN, unlike the real metal; the moments lower that metal by about 40 meV per Sc atom), fcc Au, grey Sn and N₂ molecules.", "The ScAu in the mixture lies 5 meV per atom below a measured form, which is in space group Pm-3m (COD 1510291).", "No lower state came from starting with parallel or opposed spins."]}, "run_times": {"relaxation_and_ground_state": ["The learned potential PET-MAD, first guess at the structure, which DFT may not use (8 atoms): 15 s on 4 vCPUs (AMD EPYC).", "r²SCAN single point, 10 runs (8 atoms): from 6 s (363 k-points, light settings) to 38 s (363 k-points, spin-polarised, light settings) on 4 vCPUs, summing to 3.5 min.", "r²SCAN single point, 3 runs (16 atoms, spin-polarised, light settings): from 15 s (242 k-points) to 57 s (288 k-points) on 16 vCPUs, summing to 91 s.", "r²SCAN relaxation (8 atoms, 432 k-points, 6 steps): 29 s on 4 vCPUs (Intel Xeon).", "r²SCAN single point with band energies (8 atoms, 432 k-points, bands at 150 k-points): 23 s on 4 vCPUs (Intel Xeon).", "r²SCAN single point with density of states (8 atoms, 162 k-points, 1,296-point k-mesh for the density of states): 13 s on 4 vCPUs (AMD EPYC).", "r²SCAN+SOC single point with density of states (8 atoms, 162 k-points, 1,296-point k-mesh for the density of states): 11 s on 16 vCPUs (AMD EPYC).", "Together these used 47 vCPU-minutes."]}}